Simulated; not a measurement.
{"formula": "InGaSe3", "space_group": "C2/m", "property": "band gap", "method": {"name": "HSE06, without phonons or spin–orbit coupling, but for the values that name the coupling", "program": "dft", "known_error": "In our tests on 150 semiconductors to which it gave 1 to 4 eV, HSE06 missed the measured gap by 0.3 eV on average, and was up to about 1 eV too narrow in ionic ones."}, "notes": ["HSE06's band edges were sought on its k-mesh, at points where the ground state's bands lie at or near their edges, and where its own levels pointed to a narrower gap. So a place that symmetry doesn't fix is usually taken from those bands, and is only rough.", "Coordinates of k are in the reciprocal axes of the conventional cell."], "values": {"band_gap_eV": 1.42, "gap_type": "indirect, but nearly direct", "valence_top_at": "near k = (0, 0.2, 0)", "conduction_bottom_at": "Γ", "least_direct_gap_eV": 1.45, "least_direct_gap_at": "Γ", "band_gap_with_spin_orbit_eV": 1.4}, "structure": {"cell": {"a": 13.216, "b": 3.848, "c": 10.424, "beta": 94.82}, "sites": [["In", "4i", 0.1564, 0, 0.3845], ["Ga", "4i", 0.4219, 0, 0.1975], ["Se", "4i", 0.1457, 0, 0.9085], ["Se", "4i", 0.3595, 0, 0.424], ["Se", "4i", 0.3936, 0, 0.7819]], "relaxed_in": "r²SCAN+rVV10", "starting_structure": "a calculated one from the Alexandria database"}, "ground_state": {"method": "r²SCAN+rVV10", "program": "dft", "energy_above_hull_meV_per_atom": 81, "band_gap_eV": 0.98, "magnetic_order": "none"}, "notes_on_the_results": {"notes": ["The gap with spin–orbit coupling is HSE06's, less the 0.02 eV that the coupling takes from the gap in r²SCAN on this structure.", "The remaining notes are on the crystal's structure and ground state.", "The crystal lies 81 meV per atom above another structure of this formula, one from the Materials Project in space group P6_1."]}, "run_times": {"this_property": ["HSE06 single point with band energies (10 atoms, 60 k-points, bands at 3 k-points): 28 s on 16 vCPUs (Intel Xeon).", "r²SCAN single point, 2 runs (10 atoms): 11 s (40 k-points) and 32 s (160 k-points) on 4 vCPUs (Intel Xeon).", "r²SCAN single point with band energies (10 atoms, 40 k-points, bands at 99 k-points): 18 s on 16 vCPUs (Intel Xeon).", "r²SCAN single point with band energies (10 atoms, 40 k-points, bands at 14 k-points): 16 s on 4 vCPUs (Intel Xeon).", "r²SCAN+SOC single point with band energies (10 atoms, 40 k-points, with a search for the band edges over many further k-points): 32 s on 16 vCPUs (Intel Xeon).", "Together these used 25 vCPU-minutes.", "Of these, the runs added for a study of the band edges with spin–orbit coupling (methods run: r²SCAN, r²SCAN+SOC) used 17 vCPU-minutes.", "A calculation may also rest on runs that weren't added for it."]}}